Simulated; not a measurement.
{"formula": "Nb3PdAu", "space_group": "I4mm", "property": "optical response and colour of a metal", "method": {"name": "r²SCAN", "program": "dft", "known_error": "In our tests on 21 metals, its reflectance near 633 nm missed the measured one by 4 percentage points in the median, but by 19 to 28 in copper, TiN and AuAl₂, and in an earlier test by 38 in VN."}, "notes": ["The spectrum is that of independent particles, without local fields or spin–orbit coupling. The free electrons' damping isn't calculated, but taken as 0.1 eV. The transitions between bands are smeared by 0.1 eV, and their lifetimes, which would smooth peaks and dips, are left out.", "A reflectance is a flat surface's at normal incidence, and the colour is that of its mirror reflection in daylight. They and ε are means over polarisations. The film is free-standing and has that mean ε, and the sunlight is AM1.5G. The sphere is far smaller than the wavelength, and a value for a range is a mean over photon energy.", "r²SCAN puts the filled d bands of Au too high, so any transitions from them begin too low, in a true metal by some tenths of an eV.", "The lowest plasmon is taken as the first energy at which ε₁ rises through zero with an ε₂ under 2, or under 5 if that zero is sharp. The strongest peak of energy loss can lie far higher. Over 8 eV ε₁ often grazes zero, so the plasmon can be many eV wide, and another zero could have counted. Its energy hasn't been tested against measurement."], "values": {"unscreened_plasma_energy_of_free_electrons_eV": 4.21, "least_unscreened_plasma_energy_over_polarisations_eV": 3.22, "polarisation_of_plasmon_and_onset": "across c", "lowest_plasmon_eV": 11.38, "interband_onset_eV": null, "reflectance_percent": {"450 nm": 56, "550 nm": 58, "633 nm": 57, "650 nm": 58}, "permittivity_at_633_nm": {"ε1": 3.7, "ε2": 27}, "interband_ε2": {"0.5 eV": 76, "0.75 eV": 60, "1 eV": 38, "1.25 eV": 30, "1.5 eV": 32, "2 eV": 27, "3 eV": 22, "5 eV": 13}, "colour_CIELAB": {"L*": 81, "a*": -2, "b*": 1, "C*": 2}, "sunlight_absorbed_by_an_opaque_piece_percent": 39, "daylight_through_a_10_nm_film_percent": 15, "width_of_hyperbolic_range_eV": 0.0, "absorption_of_a_small_sphere_in_water_um2_per_um3": {"400 to 700 nm": 10, "700 to 1350 nm": 4.0}, "mean_interband_ε2_from_800_to_2500_nm": 45}, "structure": {"cell": {"a": 3.352, "c": 15.334}, "sites": [["Nb", "2a", 0, 0, 0], ["Nb", "2a", 0, 0, 0.2051], ["Nb", "2a", 0, 0, 0.6007], ["Pd", "2a", 0, 0, 0.7979], ["Au", "2a", 0, 0, 0.3992]], "relaxed_in": "r²SCAN", "starting_structure": "a guess, made by putting other elements into another crystal's structure, and relaxing or resizing it with learned potentials"}, "ground_state": {"method": "r²SCAN", "program": "dft", "energy_above_hull_meV_per_atom": 0, "magnetic_order": "none"}, "notes_on_the_results": {"notes": ["The free electrons' plasma energy is 4.21 eV (4.6 across c and 3.2 along c). The plasmon is given for light polarised across c, where the crystal conducts best. That polarisation's ε₁ first rises through zero at 1.44 eV, but with an ε₂ of 33 that is too damped to count as a plasmon. The lowest zero that is sharp, or has little loss, is the plasmon at 11.38 eV.", "For light polarised across c, the ε₂ of the transitions between bands is already over 1 at 0.3 eV, the lowest energy that is looked at, so no onset is given. A clear window, in which it stays under 1 just above the plasmon, is looked for only where the plasmon lies under 5 eV.", "The absorption of a small sphere of it in water has no strong, clear peak between 0.5 and 5 eV, but rises to 41 μm² per μm³ by 5 eV. The sphere's plasmon needs ε₁ near −3.5 and a small ε₂.", "From 3.82 eV to 4.26 eV, ε₁ is negative for one polarisation and positive for another, and that is the widest of several such stretches. But to count as hyperbolic it has to be larger in size than ε₂ in both, and no such range is 0.05 eV wide. Within that stretch it comes nearest at 4.16 eV, where ε is −5.5 + 14i across c and 1.3 + 19i along c."]}, "run_times": {"this_property": ["r²SCAN single point with independent-particle optics (5 atoms, 675 k-points, 47 empty bands): 7.2 min on 4 vCPUs (AMD EPYC)."]}}